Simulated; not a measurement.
{"formula": "Zr5Fe4Pd", "space_group": "P4/mmm", "property": "magnetocrystalline anisotropy and orbital moments", "method": {"name": "r²SCAN with spin–orbit coupling, in the projected form, by second variation, summed by tetrahedra", "program": "dft", "known_error": "On 20 ferromagnetic metals in our tests, given their measured structures and orders, it had the measured easy direction for 16 and the anisotropy constant within a factor of two for 10, but another order can reverse its sign. r²SCAN has no unique form for spins that can tilt. On 60 random magnets with small cells, in the DFT code but with smearing, older PAW data and coarser k-meshes, the spin–orbit part in its multicollinear form, which we trust less, differed from the projected form's by a median of 21%, and had the other sign for 6. In the projected form, second variation came within 10% of self-consistent runs for 56 of the 58 of those that had both."}, "notes": ["In the calculated order, spins are parallel out to 6.49 Å, and opposed in all of the Fe2–Fe2 pairs at 6.59 Å and in none of the Fe1–Fe1 pairs at 7.22 Å. An element's sites are numbered as they come in the structure. The real crystal's pattern can be another.", "The anisotropy is for 0 K, and includes the dipolar energy. We haven't tested the orbital moments against measurements.", "The remaining notes are on the crystal's structure and ground state.", "r²SCAN puts the magnetic metals Cr, Fe and Co too low in energy beside many of their compounds, so one that has been made can seem unstable, most of all where that element is among its competing phases.", "r²SCAN can give a metal moments that are too large, or that the real one lacks, and can choose the wrong order."], "caution": "The crystal's structure or ground state is in some doubt; see the notes after the results.", "structure": {"cell": {"a": 3.23, "c": 16.358}, "sites": [["Zr", "1a", 0, 0, 0], ["Zr", "2g", 0, 0, 0.1971], ["Zr", "2g", 0, 0, 0.3906], ["Fe", "2h", 0.5, 0.5, 0.0983], ["Fe", "2h", 0.5, 0.5, 0.2986], ["Pd", "1d", 0.5, 0.5, 0.5]], "relaxed_in": "r²SCAN", "starting_structure": "a calculated one from the Alexandria database"}, "values": {"anisotropy_constant_MJ_per_m3": 0.3, "anisotropy_energy_meV_per_magnetic_atom": 0.081, "easy_axis": "c", "direction_is_clear_of_the_k_point_error": true, "orbital_moments_μB": {"spins along c": {"Zr1": -0.027, "Zr2": -0.023, "Zr3": -0.013, "Fe1": 0.064, "Fe2": 0.042}, "spins along a": {"Zr1": -0.026, "Zr2": -0.023, "Zr3": -0.011, "Fe1": 0.063, "Fe2": 0.041}}}, "ground_state": {"method": "r²SCAN", "program": "dft", "energy_above_hull_meV_per_atom": 103, "magnetic_order": "antiferromagnetic", "kind_of_order_is_decided_in_this_method": false}, "notes_on_the_results": {"notes": ["Spin–orbit coupling is added to the collinear state by second variation. In r²SCAN the spin moments within atomic spheres are Zr1 ±0.60, Zr2 ±0.56, Zr3 ±0.34, Fe1 ±2.06, Fe2 ±1.89 μB. The magnetic atoms are taken to be those of Fe1 and Fe2.", "The easy axis is c. Spins at right angles to it, along a, cost 0.081 meV per magnetic atom more, so K = 0.303 MJ/m³, to within about 0.116 from the k-points and how they are summed.", "In meV per magnetic atom, the energy along a less that along c is made of +0.0278 from spin–orbit coupling in second variation with smearing, +0.0619 from removing the smearing and −0.0092 from the dipolar fields between the atoms (without a sample's shape). Half the change in each element's spin–orbit energy is Zr +0.0359, Fe −0.0124, Pd +0.0026. That splits what two elements cause together equally between them, and would add up to the first part if second order were exact. The shares leave out what removing the smearing adds, so they are at best a rough guide to which element causes the anisotropy.", "Orbital moments are means over a site's atoms, projected on orthogonalised (Löwdin) atomic orbitals, in second variation, and positive where parallel to the atom's spin.", "The dipolar part is summed over the spin density of the run without spin–orbit coupling. It leaves out each atom's field on itself, taking an atom to be all the points that lie nearest to it.", "In its projected form, r²SCAN sees the spin density only along the direction that is being tested, so a tilt of the spins away from that direction has no exchange field.", "The finest k-mesh has 4,374 points. The directions' energies are summed on it by tetrahedra, which have no smearing but converge more slowly with the k-mesh. The density, the spin and orbital moments and the elements' shares have a Gaussian smearing of 0.1 eV. The PAW data and the cutoff, of 561 eV, are the defaults of the DFT code.", "The remaining notes are on the crystal's structure and ground state.", "The magnetic order is undecided, since the lowest states are too close to rank with confidence."]}, "run_times": {"this_property": ["r²SCAN single point (20 atoms, 162 k-points, spin-polarised): 73 s on 8 vCPUs (Intel Xeon).", "NumPy and SciPy, dipolar sum over the spin density: 13 s on 8 vCPUs (Intel Xeon).", "r²SCAN single point with force-theorem magnetic anisotropy, continued from the converged state, 3 runs (20 atoms, 162 k-points, spin-polarised): from 2.5 min to 19 min (4,374-point k-mesh for the non-self-consistent bands) on 8 vCPUs (Intel Xeon), summing to 30 min.", "Together these used 4.2 vCPU-hours."]}}